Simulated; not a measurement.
{"step": "CH3C(CH3)N* → CH3C(CH2)N* + H*", "face": "NiSi(111)", "about": "Part of a network of reactions for the thermal atomic layer deposition of NiSi on itself. The slab was cut from the crystal at rev-vdW-DF2's lattice (a = 5.156, b = 3.364, c = 5.600 Å), and is 8.2 Å thick, with its lowest 57% of atoms held and Ni and Si outermost. In rev-vdW-DF2 it had the lowest surface energy, by only 1 to 3%, of 39 endings of 9 low-index faces that aren't polar, each in its smallest cell, at chemical potentials midway between those of the film's equilibria with its two neighbouring solids. In rev-vdW-DF2's tests of this slab with Cl, CO and an adatom, a finer k-mesh than the energies' moved an energy of adsorption by up to 0.01 eV (0.8%), a wider cell (where the site was the same) by 0.009 eV (0.7%), and more held layers by 0.03 eV (2.3%), where the percentages are of those energies' mean size.", "method": "Plane-wave PAW DFT in our DFT code. rev-vdW-DF2 made the structures and vibrations, from starts that learned potentials proposed, and r²SCAN+rVV10, optB88-vdW and RPBE are single points on those structures. optB88-vdW is close kin to rev-vdW-DF2, so their agreement shows little, and RPBE has no dispersion, so it binds large fragments too weakly. A star marks what is adsorbed. Each fragment is alone in its cell on a clean face, where a film that grows is crowded and rough. Energies are electronic, with no zero-point energy unless they say so. The slab is Ni42Si48, with its lowest 51 atoms held, in a cell of 1.16 nm² by 25 Å, with a dipole correction. Its k-mesh is 2×2 shifted for structures and 3×3 shifted for energies, which are extrapolated from a Gaussian smearing of 0.2 eV. Each energy had a search for lower electronic states. rev-vdW-DF2's also tested for a magnet, and the other methods have spin only where it found one. Wavenumbers are with the slab held still, so by the reduced mass the stretch of a bond to one of its atoms is too low, by up to about half where that atom is much the lighter. Reactants and products are each at their lowest found, and apart, from runs that aren't among those timed here. Atoms count as bonded within 1.22 times the sum of their covalent radii plus 0.1 Å, and hollows of different stacking aren't told apart.", "search": "The learned potential PET-MAD began 18 scans and 40 guesses with the bonds half made, and refined the lowest, which it also tried at 24 other places. Another learned potential climbed from 32 copies of the lowest tops. DFT tried 4 of the lowest paths, and a lower one may exist. Moves between sites and conformers are taken to be faster than the step. One calculator jumped between all these structures, which is the likely cause of any warning on its trajectory's energy.", "known_errors": ["Against 15 barriers of small molecules on Ru, Rh, Ir and NiAl, derived from measurements (three are those of functionals that match molecular beams, one of them RPBE), the mean absolute error was 0.41 eV (46% of the mean size) in rev-vdW-DF2, 0.50 (55%) in r²SCAN+rVV10, 0.35 (39%) in optB88-vdW and 0.16 (18%) in RPBE. On average rev-vdW-DF2 put the 7 from the gas 0.56 eV (77%) too low, the 5 splittings on the surface 0.29 eV (31%) too low and the 3 recombinations 0.28 eV (22%) too high. In rev-vdW-DF2, 29 differences between them of over 0.2 eV (0.87 on average) were 58% off, and 86% had the right sign. So rev-vdW-DF2 missed our pass mark (0.2 eV and 25%, with differences under 50% off and 85% right in sign). RPBE met it. Trends between faces are barely tested. No measured case had a halogen, a precursor or a large ligand, or was on Mo or a silicide.", "A random 162 steps were searched again on PET-MAD alone, about three times as hard and from another seed. In rev-vdW-DF2 its top was over 0.1 eV lower (about 14% of a typical barrier) in 24, and that much higher in 11. Only 10 of the lower ones were converged saddles that lead to the products, and those were at most 0.5 eV lower.", "As a test of the program alone, VASP made r²SCAN+rVV10 single points on the same structures for 1099 steps of smaller fragments without spin. Its barriers differed from our DFT code's by a mean 0.004 eV (0.6% of their mean size), and by at most 0.03."], "outcome": "The top is a saddle that was converged on DFT's forces, with a negative curvature along its mode. DFT relaxations from its two sides gave the structures before and after it. Those could stop at 0.05 eV/Å, so either may be a shelf and no true minimum.", "top_above_the_reactants_eV": {"rev-vdW-DF2": 0.92, "r²SCAN+rVV10": 0.98, "optB88-vdW": 0.94, "RPBE": 0.88, "range": "0.10 eV, 11% of their mean size (0.06 eV without RPBE)"}, "reaction_energy_eV": {"rev-vdW-DF2": -0.45, "r²SCAN+rVV10": -0.6, "optB88-vdW": -0.46, "RPBE": -0.39, "range": "0.21 eV, 44% of their mean size (0.15 eV without RPBE)", "signs": "agree"}, "rates": {"about": "By transition-state theory, at kT/h over the highest in free energy of the top and the two sides, with no tunnelling, diffusion or count of equivalent paths. Where two fragments meet, a constant is per site, and is to be multiplied by both coverages. The adsorbate's atoms vibrate harmonically on a rigid slab, with imaginary modes and those under 50 cm⁻¹ raised to that, which understates the entropy of what is loosely bound.", "°C": [200, 300, 400], "forward": {"rev-vdW-DF2_zero_point_change_to_the_top_eV": -0.16, "rev-vdW-DF2_prefactor_over_the_top_at_300_°C_per_s": "1.8e+13", "log10_rate_constant_per_s": {"rev-vdW-DF2": [5.1, 6.6, 7.6], "r²SCAN+rVV10": [4.5, 6.1, 7.2], "optB88-vdW": [4.9, 6.5, 7.5], "RPBE": [5.5, 6.9, 7.9], "range": [1.0, 0.8, 0.7], "range_without_RPBE": [0.6, 0.5, 0.4]}}, "backward": {"rev-vdW-DF2_zero_point_change_to_the_top_eV": -0.08, "rev-vdW-DF2_prefactor_over_the_top_at_300_°C_per_s": "2.0e+13", "log10_rate_constant_per_s": {"rev-vdW-DF2": [-0.6, 1.9, 3.6], "r²SCAN+rVV10": [-2.8, 0.0, 2.1], "optB88-vdW": [-0.8, 1.7, 3.5], "RPBE": [0.5, 2.8, 4.4], "range": [3.3, 2.8, 2.3], "range_without_RPBE": [2.2, 1.9, 1.5]}}}, "in_rev-vdW-DF2": {"apart": {"CH3C(CH3)N*": "C to 1 Si; N to 2 Si", "CH3C(CH2)N*": "C to 1 Si; N to 1 Ni and 1 Si", "H*": "H to 1 Si"}, "along_the_path": {"before": {"eV_against_the_top_on_the_structures_mesh": -0.85, "parting_C6–H8_Å": 1.1, "bonded": "N to 2 Si"}, "top": {"eV_against_the_top_on_the_structures_mesh": 0.0, "parting_C6–H8_Å": 1.54, "bonded": "H to 1 Si; N to 2 Si"}, "after": {"eV_against_the_top_on_the_structures_mesh": -0.72, "parting_C6–H8_Å": 3.71, "bonded": "H to 1 Si; N to 2 Si"}}, "at_the_top": {"bonds_to_the_slab_Å": {"H8–Si(s)": [1.72], "N10–Si(s)": [1.83, 1.84]}, "own_bonds_Å": {"C1–C5": 1.49, "C5–C6": 1.4, "C5–N10": 1.35}, "bader_charge_e": -1.38, "bader_charges_e": {"C1": 0.01, "C5": 0.5, "C6": -0.08, "N10": -1.77}, "work_function_eV": {"clean": 4.92, "with_it": 4.25}, "largest_move_of_a_slab_atom_Å": 0.18, "wavenumbers_cm-1": "1055i 84 107 150 188 260 287 351 472 520 637 665 866 873 978 1000 1035 1050 1088 1319 1348 1359 1409 1433 1483 2868 2986 3009 3045 3113", "structure_Å": "C1 0.00 0.00 2.95; H2 -0.57 -0.93 2.84; H3 1.01 -0.19 2.53; H4 0.11 0.25 4.01; C5 -0.64 1.11 2.18; C6 -0.47 2.45 2.57; H7 -0.11 2.66 3.58; H8 0.71 2.66 1.60; H9 -1.08 3.22 2.10; N10 -1.06 0.85 0.92; Si(s) 1.40 2.70 0.02; Si(s) -1.87 1.97 -0.27; Si(s) -0.14 -0.22 -0.27"}}, "run_times": ["a search for a fragment's poses with the learned potential PET-MAD (100 atoms): 667 s on 16 vCPUs (AMD EPYC).", "a search for a step's saddles with the learned potential PET-MAD (100 atoms): 1,303 s on 16 vCPUs (Intel Xeon).", "rev-vdW-DF2 search for a saddle and its ends in our DFT code, with the learned potential PET-MAD choosing the steps, 2 runs (100 atoms): 687 to 732 s each on 16 vCPUs (AMD EPYC).", "rev-vdW-DF2 relaxation of a slab in our DFT code (90 atoms): 40 s on 16 vCPUs (AMD EPYC).", "rev-vdW-DF2 single point on a slab in our DFT code, with a search for lower electronic states, 3 runs (90 to 100 atoms): 27 to 324 s each on 16 vCPUs (AMD EPYC).", "r²SCAN+rVV10 single point on a slab in our DFT code, with a search for lower electronic states, 2 runs (90 to 100 atoms): 126 to 171 s each on 16 vCPUs (AMD EPYC).", "optB88-vdW single point on a slab in our DFT code, with a search for lower electronic states, 2 runs (90 to 100 atoms): 44 to 60 s each on 16 vCPUs (AMD EPYC).", "RPBE single point on a slab in our DFT code, with a search for lower electronic states, 2 runs (90 to 100 atoms): 29 to 41 s each on 16 vCPUs (AMD EPYC).", "searches for saddles and their ends with a learned potential, and not DFT (100 atoms): 11 s on one shared H100.", "rev-vdW-DF2 force constants of an adsorbate by finite differences in our DFT code, 2 runs (100 atoms): 486 to 807 s each on 16 vCPUs (AMD EPYC, Intel Xeon)."]}